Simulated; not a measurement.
{"material": "amorphous Si₀.₅Ta₀.₅O₁.₉₃N₀.₂₁ on GaN", "family": "amorphous insulators on GaN and silicon carbide", "design": {"channel": "GaN", "host": "Si", "guest": "Ta", "share": 0.5, "nitrogen": 0.1}, "what": "one periodic stack of amorphous Si₀.₅Ta₀.₅O₁.₉₃N₀.₂₁ and GaN(0001), with two interfaces", "formula": "Ga120Ta18H18N128O78Si18", "method": "Quenched from the melt with the learned potential PET-MAD, and partly relaxed in r²SCAN with the channel's inner planes held. The barriers use this stack's line-up, HSE06 edges for the channel, and dielectric-dependent PBE0 edges for the vibrating glass. The channel is two mirrored halves, whose backs are capped with hydrogen and face each other across a gap.", "check_against_measurements": {"summary": "Barriers for holes were compared with 18 photoemission values from three groups, mostly of simple oxides on GaN. A change of insulator within one group's values was 0.63 eV off, against 1.03 eV for predicting no change, but among the metal oxides alone it was hardly better than predicting no change. Barriers for electrons failed the same check (1.6 eV off, no better than no change), and oxynitrides, the interface's own dipole and the other properties are unchecked.", "properties": {"barrier for holes": {"bar": "missed, with an error in a change of 0.63 eV, where 0.5 was allowed and predicting no change gives 1.03", "least_change_taken_as_resolved": "0.65 eV"}}, "failed": {"barrier for electrons": "an error in a change of 1.63 eV, against a bar of 0.50 and 1.60 for predicting no change"}}, "known_limit": "Against 12 measured cases on GaN and SiC, ten of this method's conduction edges were within about 0.8 eV, as often high as low. MgO's was about 3 eV too low, and that of an oxide of Al and Ti 1.5 eV too high. So a change in the barrier for electrons between insulators was no better than predicting none.", "caveats": ["By our own rule, a cell is partly crystallised if its cations' strongest Bragg peak is over half a perfect crystal's. Glassy ones have 0.15 to 0.4 of it, and some lie between.", "The hybrid's gaps of these glasses can miss those of real films by about 2 eV either way. Silica's is 9.9 eV against a measured 8.9 (Afanas'ev and Stesmans, 2000), and MgO's barriers on GaN are 2.3 eV for holes and 0.1 for electrons, against a measured 1.2 and 2.8 (Supardan and colleagues, 2019)."], "against_photoemission": "This very pair wasn't compared. In the check's SiO₂ on GaN, the barrier for holes is within 0.1 eV of the median of 2 series of measurements (whose values span 1.2 eV). In the check's Ta₂O₅ on GaN, the insulator's conduction edge over the channel's valence edge is 0.78 eV above one group's measured value, and the barrier for holes is 0.44 eV above one group's measured value. Nitrogen moves the valence edge, and this design may miss by another amount.", "quench_ps": 13.8, "partly_crystallised": false, "strongest_bragg_peak_of_the_cations": 0.263, "barriers_ev": {"electrons": 2.23, "holes": 0.771}, "r2scan_gap_at_one_k_point_ev": 1.43, "largest_force_left_ev_angstrom": 0.088, "structure_from_learned_potential": {"lattice_angstrom": [[9.567, 5.524, 0.0], [-9.567, 5.524, 0.0], [0.0, 0.0, 47.564]], "sites_fractional": [["Ga", 0.9992, 0.4983, 0.5881], ["Ga", 0.1619, 0.834, 0.5898], ["Ga", 0.9876, 0.0027, 0.5907], ["Ga", 0.163, 0.3337, 0.5886], ["Ga", 0.3268, 0.6705, 0.592], ["Ga", 0.3263, 0.1674, 0.5892], ["Ga", 0.4995, 0.5061, 0.5923], ["Ga", 0.6604, 0.8392, 0.5895], ["Ga", 0.4965, 0.0001, 0.5883], ["Ga", 0.6567, 0.3305, 0.5901], ["Ga", 0.8297, 0.6693, 0.5833], ["Ga", 0.83, 0.1725, 0.5873], ["N", 0.1619, 0.6677, 0.5759], ["N", 0.3278, 0.0006, 0.576], ["N", 0.1584, 0.1631, 0.5763], ["N", 0.3322, 0.5051, 0.5782], ["N", 0.4915, 0.8313, 0.576], ["N", 0.4939, 0.3379, 0.5769], ["N", 0.6639, 0.6718, 0.5764], ["N", 0.8265, 0.0022, 0.5746], ["N", 0.6611, 0.1695, 0.5754], ["N", 0.828, 0.4993, 0.5775], ["N", 0.9955, 0.8382, 0.5769], ["N", 0.9991, 0.3329, 0.5742], ["Ga", 0.1673, 0.6671, 0.5353], ["Ga", 0.3328, 0.0002, 0.5352], ["Ga", 0.1654, 0.1658, 0.5354], ["Ga", 0.3336, 0.5015, 0.5363], ["Ga", 0.4984, 0.8327, 0.5353], ["Ga", 0.4989, 0.3342, 0.5357], ["Ga", 0.6643, 0.6673, 0.5348], ["Ga", 0.8328, 0.0001, 0.5347], ["Ga", 0.6659, 0.1667, 0.5348], ["Ga", 0.8327, 0.4982, 0.5348], ["Ga", 0.0015, 0.8361, 0.5349], ["Ga", 0.0002, 0.3326, 0.5342], ["N", 0.0, 0.5, 0.5218], ["N", 0.1667, 0.8333, 0.5218], ["N", 0.0, 0.0, 0.5218], ["N", 0.1667, 0.3333, 0.5218], ["N", 0.3333, 0.6667, 0.5218], ["N", 0.3333, 0.1667, 0.5218], ["N", 0.5, 0.5, 0.5218], ["N", 0.6667, 0.8333, 0.5218], ["N", 0.5, 0.0, 0.5218], ["N", 0.6667, 0.3333, 0.5218], ["N", 0.8333, 0.6667, 0.5218], ["N", 0.8333, 0.1667, 0.5218], ["Ga", 0.0, 0.5, 0.4807], ["Ga", 0.1667, 0.8333, 0.4807], ["Ga", 0.0, 0.0, 0.4807], ["Ga", 0.1667, 0.3333, 0.4807], ["Ga", 0.3333, 0.6667, 0.4807], ["Ga", 0.3333, 0.1667, 0.4807], ["Ga", 0.5, 0.5, 0.4807], ["Ga", 0.6667, 0.8333, 0.4807], ["Ga", 0.5, 0.0, 0.4807], ["Ga", 0.6667, 0.3333, 0.4807], ["Ga", 0.8333, 0.6667, 0.4807], ["Ga", 0.8333, 0.1667, 0.4807], ["N", 0.1667, 0.6667, 0.4672], ["N", 0.3333, 1.0, 0.4672], ["N", 0.1667, 0.1667, 0.4672], ["N", 0.3333, 0.5, 0.4672], ["N", 0.5, 0.8333, 0.4672], ["N", 0.5, 0.3333, 0.4672], ["N", 0.6667, 0.6667, 0.4672], ["N", 0.8333, 1.0, 0.4672], ["N", 0.6667, 0.1667, 0.4672], ["N", 0.8333, 0.5, 0.4672], ["N", 0.0, 0.8333, 0.4672], ["N", 1.0, 0.3333, 0.4672], ["Ga", 0.1667, 0.6667, 0.4261], ["Ga", 0.3333, 1.0, 0.4261], ["Ga", 0.1667, 0.1667, 0.4261], ["Ga", 0.3333, 0.5, 0.4261], ["Ga", 0.5, 0.8333, 0.4261], ["Ga", 0.5, 0.3333, 0.4261], ["Ga", 0.6667, 0.6667, 0.4261], ["Ga", 0.8333, 1.0, 0.4261], ["Ga", 0.6667, 0.1667, 0.4261], ["Ga", 0.8333, 0.5, 0.4261], ["Ga", 0.0, 0.8333, 0.4261], ["Ga", 1.0, 0.3333, 0.4261], ["N", 0.0, 0.5, 0.4126], ["N", 0.1667, 0.8333, 0.4126], ["N", 0.0, 0.0, 0.4126], ["N", 0.1667, 0.3333, 0.4126], ["N", 0.3333, 0.6667, 0.4126], ["N", 0.3333, 0.1667, 0.4126], ["N", 0.5, 0.5, 0.4126], ["N", 0.6667, 0.8333, 0.4126], ["N", 0.5, 0.0, 0.4126], ["N", 0.6667, 0.3333, 0.4126], ["N", 0.8333, 0.6667, 0.4126], ["N", 0.8333, 0.1667, 0.4126], ["Ga", 0.0, 0.5, 0.3715], ["Ga", 0.1667, 0.8333, 0.3715], ["Ga", 0.0, 0.0, 0.3715], ["Ga", 0.1667, 0.3333, 0.3715], ["Ga", 0.3333, 0.6667, 0.3715], ["Ga", 0.3333, 0.1667, 0.3715], ["Ga", 0.5, 0.5, 0.3715], ["Ga", 0.6667, 0.8333, 0.3715], ["Ga", 0.5, 0.0, 0.3715], ["Ga", 0.6667, 0.3333, 0.3715], ["Ga", 0.8333, 0.6667, 0.3715], ["Ga", 0.8333, 0.1667, 0.3715], ["N", 0.1667, 0.6667, 0.358], ["N", 0.3333, 1.0, 0.358], ["N", 0.1667, 0.1667, 0.358], ["N", 0.3333, 0.5, 0.358], ["N", 0.5, 0.8333, 0.358], ["N", 0.5, 0.3333, 0.358], ["N", 0.6667, 0.6667, 0.358], ["N", 0.8333, 1.0, 0.358], ["N", 0.6667, 0.1667, 0.358], ["N", 0.8333, 0.5, 0.358], ["N", 0.0, 0.8333, 0.358], ["N", 1.0, 0.3333, 0.358], ["H", 0.3333, 1.0, 0.3366], ["H", 0.1667, 0.1667, 0.3366], ["H", 0.3333, 0.5, 0.3366], ["H", 0.5, 0.8333, 0.3366], ["H", 0.6667, 0.6667, 0.3366], ["H", 0.6667, 0.1667, 0.3366], ["H", 0.8333, 0.5, 0.3366], ["H", 0.0, 0.8333, 0.3366], ["H", 1.0, 0.3333, 0.3366], ["Ga", 0.0027, 0.5038, 0.0014], ["Ga", 0.1688, 0.8302, 0.9998], ["Ga", 0.0004, 0.9984, 0.9982], ["Ga", 0.1706, 0.3314, 0.0017], ["Ga", 0.3467, 0.6697, 0.9983], ["Ga", 0.3338, 0.1643, 0.0027], ["Ga", 0.5037, 0.4972, 0.0007], ["Ga", 0.6722, 0.8414, 0.003], ["Ga", 0.5028, 0.003, 0.0015], ["Ga", 0.6669, 0.3323, 0.0029], ["Ga", 0.8287, 0.6664, 0.9978], ["Ga", 0.8377, 0.173, 0.9972], ["N", 0.1764, 0.6679, 0.0125], ["N", 0.3313, 0.9971, 0.0144], ["N", 0.1656, 0.1605, 0.0146], ["N", 0.3382, 0.5009, 0.0131], ["N", 0.5022, 0.8367, 0.0144], ["N", 0.4979, 0.3279, 0.0151], ["N", 0.668, 0.6699, 0.0137], ["N", 0.8424, 0.0094, 0.0132], ["N", 0.6712, 0.1656, 0.0142], ["N", 0.8348, 0.5054, 0.0137], ["N", 0.9992, 0.8295, 0.0114], ["N", 0.0046, 0.337, 0.013], ["Ga", 0.1689, 0.6672, 0.0541], ["Ga", 0.3329, 0.9994, 0.0551], ["Ga", 0.1659, 0.1651, 0.0551], ["Ga", 0.3343, 0.5008, 0.0544], ["Ga", 0.4995, 0.8334, 0.055], ["Ga", 0.4995, 0.3326, 0.0556], ["Ga", 0.6674, 0.6669, 0.0547], ["Ga", 0.8358, 0.0029, 0.0543], ["Ga", 0.6679, 0.1659, 0.0548], ["Ga", 0.8338, 0.5018, 0.0547], ["Ga", 0.9995, 0.8328, 0.0536], ["Ga", 0.9999, 0.3331, 0.0543], ["N", 0.0, 0.5, 0.0681], ["N", 0.1667, 0.8333, 0.0681], ["N", 0.0, 0.0, 0.0681], ["N", 0.1667, 0.3333, 0.0681], ["N", 0.3333, 0.6667, 0.0681], ["N", 0.3333, 0.1667, 0.0681], ["N", 0.5, 0.5, 0.0681], ["N", 0.6667, 0.8333, 0.0681], ["N", 0.5, 0.0, 0.0681], ["N", 0.6667, 0.3333, 0.0681], ["N", 0.8333, 0.6667, 0.0681], ["N", 0.8333, 0.1667, 0.0681], ["Ga", 0.0, 0.5, 0.1092], ["Ga", 0.1667, 0.8333, 0.1092], ["Ga", 0.0, 0.0, 0.1092], ["Ga", 0.1667, 0.3333, 0.1092], ["Ga", 0.3333, 0.6667, 0.1092], ["Ga", 0.3333, 0.1667, 0.1092], ["Ga", 0.5, 0.5, 0.1092], ["Ga", 0.6667, 0.8333, 0.1092], ["Ga", 0.5, 0.0, 0.1092], ["Ga", 0.6667, 0.3333, 0.1092], ["Ga", 0.8333, 0.6667, 0.1092], ["Ga", 0.8333, 0.1667, 0.1092], ["N", 0.1667, 0.6667, 0.1227], ["N", 0.3333, 1.0, 0.1227], ["N", 0.1667, 0.1667, 0.1227], ["N", 0.3333, 0.5, 0.1227], ["N", 0.5, 0.8333, 0.1227], ["N", 0.5, 0.3333, 0.1227], ["N", 0.6667, 0.6667, 0.1227], ["N", 0.8333, 1.0, 0.1227], ["N", 0.6667, 0.1667, 0.1227], ["N", 0.8333, 0.5, 0.1227], ["N", 0.0, 0.8333, 0.1227], ["N", 1.0, 0.3333, 0.1227], ["Ga", 0.1667, 0.6667, 0.1638], ["Ga", 0.3333, 1.0, 0.1638], ["Ga", 0.1667, 0.1667, 0.1638], ["Ga", 0.3333, 0.5, 0.1638], ["Ga", 0.5, 0.8333, 0.1638], ["Ga", 0.5, 0.3333, 0.1638], ["Ga", 0.6667, 0.6667, 0.1638], ["Ga", 0.8333, 1.0, 0.1638], ["Ga", 0.6667, 0.1667, 0.1638], ["Ga", 0.8333, 0.5, 0.1638], ["Ga", 0.0, 0.8333, 0.1638], ["Ga", 1.0, 0.3333, 0.1638], ["N", 0.0, 0.5, 0.1773], ["N", 0.1667, 0.8333, 0.1773], ["N", 0.0, 0.0, 0.1773], ["N", 0.1667, 0.3333, 0.1773], ["N", 0.3333, 0.6667, 0.1773], ["N", 0.3333, 0.1667, 0.1773], ["N", 0.5, 0.5, 0.1773], ["N", 0.6667, 0.8333, 0.1773], ["N", 0.5, 0.0, 0.1773], ["N", 0.6667, 0.3333, 0.1773], ["N", 0.8333, 0.6667, 0.1773], ["N", 0.8333, 0.1667, 0.1773], ["Ga", 0.0, 0.5, 0.2184], ["Ga", 0.1667, 0.8333, 0.2184], ["Ga", 0.0, 0.0, 0.2184], ["Ga", 0.1667, 0.3333, 0.2184], ["Ga", 0.3333, 0.6667, 0.2184], ["Ga", 0.3333, 0.1667, 0.2184], ["Ga", 0.5, 0.5, 0.2184], ["Ga", 0.6667, 0.8333, 0.2184], ["Ga", 0.5, 0.0, 0.2184], ["Ga", 0.6667, 0.3333, 0.2184], ["Ga", 0.8333, 0.6667, 0.2184], ["Ga", 0.8333, 0.1667, 0.2184], ["N", 0.1667, 0.6667, 0.2319], ["N", 0.3333, 1.0, 0.2319], ["N", 0.1667, 0.1667, 0.2319], ["N", 0.3333, 0.5, 0.2319], ["N", 0.5, 0.8333, 0.2319], ["N", 0.5, 0.3333, 0.2319], ["N", 0.6667, 0.6667, 0.2319], ["N", 0.8333, 1.0, 0.2319], ["N", 0.6667, 0.1667, 0.2319], ["N", 0.8333, 0.5, 0.2319], ["N", 0.0, 0.8333, 0.2319], ["N", 1.0, 0.3333, 0.2319], ["H", 0.3333, 1.0, 0.2533], ["H", 0.1667, 0.1667, 0.2533], ["H", 0.3333, 0.5, 0.2533], ["H", 0.5, 0.8333, 0.2533], ["H", 0.6667, 0.6667, 0.2533], ["H", 0.6667, 0.1667, 0.2533], ["H", 0.8333, 0.5, 0.2533], ["H", 0.0, 0.8333, 0.2533], ["H", 1.0, 0.3333, 0.2533], ["O", 0.9979, 0.1634, 0.8122], ["N", 0.0657, 0.9498, 0.8944], ["O", 0.2773, 0.0297, 0.8576], ["O", 0.298, 0.5351, 0.7174], ["O", 0.6905, 0.2163, 0.9087], ["N", 0.5638, 0.8097, 0.8002], ["Ta", 0.938, 0.2978, 0.8066], ["Si", 0.9782, 0.4397, 0.6563], ["O", 0.2512, 0.7063, 0.8026], ["O", 0.4536, 0.0435, 0.8169], ["O", 0.6752, 0.4392, 0.8569], ["O", 0.6198, 0.3058, 0.6279], ["O", 0.4018, 0.8922, 0.8666], ["O", 0.8388, 0.7081, 0.8609], ["Ta", 0.8776, 0.3868, 0.7379], ["O", 0.0206, 0.9426, 0.8306], ["Ta", 0.4186, 0.0958, 0.6499], ["Ta", 0.6253, 0.8801, 0.7617], ["O", 0.2946, 0.9451, 0.6709], ["N", 0.0422, 0.4574, 0.8262], ["O", 0.5485, 0.2193, 0.6769], ["O", 0.0559, 0.5125, 0.7211], ["O", 0.5549, 0.1621, 0.8638], ["Si", 0.7272, 0.5845, 0.8406], ["Ta", 0.0737, 0.6281, 0.9281], ["O", 0.8168, 0.9678, 0.7672], ["O", 0.4753, 0.0169, 0.9639], ["Ta", 0.035, 0.8283, 0.8593], ["Si", 0.4249, 0.0314, 0.8499], ["O", 0.3145, 0.6151, 0.8425], ["O", 0.5498, 0.7012, 0.7452], ["O", 0.9219, 0.8141, 0.7676], ["O", 0.1848, 0.3131, 0.6266], ["Ta", 0.1494, 0.263, 0.6629], ["O", 0.8205, 0.1653, 0.6258], ["O", 0.8061, 0.6836, 0.9571], ["Ta", 0.2217, 0.7527, 0.6555], ["O", 0.2491, 0.7158, 0.9094], ["O", 0.3146, 0.3605, 0.6829], ["Si", 0.8021, 0.0879, 0.7074], ["O", 0.4078, 0.6843, 0.9607], ["O", 0.1962, 0.8419, 0.9596], ["N", 0.7048, 0.4537, 0.9195], ["O", 0.5274, 0.6118, 0.6834], ["O", 0.5908, 0.6027, 0.8347], ["O", 0.2637, 0.7243, 0.7477], ["O", 0.6478, 0.5585, 0.7702], ["Si", 0.0987, 0.1087, 0.8239], ["O", 0.2238, 0.9082, 0.7774], ["O", 0.0262, 0.6399, 0.7756], ["O", 0.6893, 0.3289, 0.9658], ["O", 0.2006, 0.3025, 0.9655], ["Ta", 0.8023, 0.331, 0.9373], ["O", 0.402, 0.5162, 0.7845], ["Si", 0.4058, 0.496, 0.7035], ["O", 0.4831, 0.008, 0.6268], ["Ta", 0.2261, 0.1358, 0.8837], ["Ta", 0.6106, 0.3207, 0.8887], ["O", 0.5413, 0.5525, 0.6292], ["O", 0.3211, 0.1578, 0.6282], ["O", 0.6563, 0.8829, 0.6265], ["Ta", 0.966, 0.9769, 0.7427], ["O", 0.7082, 0.297, 0.7618], ["O", 0.9309, 0.9986, 0.6284], ["O", 0.3497, 0.983, 0.9157], ["Ta", 0.5768, 0.1542, 0.7856], ["O", 0.0481, 0.6007, 0.6665], ["O", 0.421, 0.2669, 0.8924], ["O", 0.1608, 0.0709, 0.7497], ["O", 0.5812, 0.6178, 0.9239], ["N", 0.0251, 0.0076, 0.9574], ["N", 0.8166, 0.0252, 0.6742], ["O", 0.8188, 0.3688, 0.666], ["O", 0.6849, 0.8796, 0.9654], ["O", 0.1863, 0.2027, 0.9172], ["O", 0.0022, 0.5406, 0.9633], ["O", 0.9506, 0.1213, 0.7225], ["Si", 0.3808, 0.8663, 0.8998], ["O", 0.6696, 0.9645, 0.7228], ["Si", 0.6243, 0.6026, 0.6584], ["O", 0.9659, 0.3463, 0.7681], ["O", 0.7816, 0.8656, 0.9167], ["Si", 0.2221, 0.6274, 0.7196], ["Si", 0.334, 0.9912, 0.9497], ["O", 0.4247, 0.1747, 0.7712], ["Ta", 0.8452, 0.6271, 0.7727], ["N", 0.1148, 0.7217, 0.8499], ["Si", 0.1723, 0.6239, 0.8325], ["Si", 0.66, 0.5458, 0.941], ["Ta", 0.4588, 0.6391, 0.8166], ["Si", 0.1731, 0.1639, 0.9499], ["O", 0.81, 0.5882, 0.8123], ["O", 0.5473, 0.0022, 0.7656], ["O", 0.9728, 0.4541, 0.9125], ["Ta", 0.5673, 0.7715, 0.9373], ["O", 0.0065, 0.4505, 0.6236], ["O", 0.1639, 0.1975, 0.8534], ["O", 0.3042, 0.1243, 0.9593], ["O", 0.8045, 0.2365, 0.7119], ["O", 0.3104, 0.6937, 0.6304], ["O", 0.8331, 0.5322, 0.7375], ["O", 0.519, 0.8701, 0.9118], ["Si", 0.2591, 0.0691, 0.7754], ["Ta", 0.935, 0.8649, 0.9278], ["O", 0.1022, 0.0778, 0.6711], ["O", 0.6669, 0.4901, 0.6694], ["Si", 0.1922, 0.7482, 0.7755], ["O", 0.2806, 0.7265, 0.6925], ["N", 0.9188, 0.8626, 0.7106], ["Ta", 0.9138, 0.9159, 0.6741], ["O", 0.4587, 0.4455, 0.7306], ["O", 0.9769, 0.7115, 0.9163], ["O", 0.7419, 0.2169, 0.811], ["O", 0.1391, 0.8148, 0.6275], ["O", 0.5511, 0.4691, 0.966], ["Si", 0.7935, 0.0194, 0.6379], ["O", 0.7776, 0.7457, 0.6562], ["Si", 0.509, 0.5476, 0.7578], ["O", 0.8558, 0.2223, 0.9594], ["O", 0.044, 0.3495, 0.6712], ["O", 0.2198, 0.1341, 0.8021], ["Si", 0.6708, 0.3539, 0.6601]]}, "structure_after_r2scan": {"lattice_angstrom": [[9.567, 5.524, 0.0], [-9.567, 5.524, 0.0], [0.0, 0.0, 47.564]], "sites_fractional": [["Ga", 0.9987, 0.4976, 0.5884], ["Ga", 0.1616, 0.8324, 0.5902], ["Ga", 0.9887, 0.0019, 0.5901], ["Ga", 0.1655, 0.3337, 0.5884], ["Ga", 0.3274, 0.6694, 0.592], ["Ga", 0.3275, 0.1666, 0.5894], ["Ga", 0.5011, 0.5055, 0.5925], ["Ga", 0.6613, 0.8384, 0.5897], ["Ga", 0.4971, 0.0, 0.5891], ["Ga", 0.6589, 0.3306, 0.5909], ["Ga", 0.8302, 0.6692, 0.5844], ["Ga", 0.831, 0.1716, 0.5886], ["N", 0.1621, 0.6664, 0.5761], ["N", 0.3284, 0.9994, 0.5762], ["N", 0.1602, 0.163, 0.5762], ["N", 0.3345, 0.5053, 0.578], ["N", 0.4923, 0.8316, 0.5763], ["N", 0.4956, 0.3371, 0.5772], ["N", 0.6646, 0.6716, 0.5764], ["N", 0.8271, 0.0022, 0.5747], ["N", 0.6624, 0.169, 0.576], ["N", 0.828, 0.4994, 0.5773], ["N", 0.9964, 0.8374, 0.5768], ["N", 0.0001, 0.3322, 0.5747], ["Ga", 0.1671, 0.6669, 0.5355], ["Ga", 0.3329, 0.0, 0.5355], ["Ga", 0.1657, 0.1659, 0.5353], ["Ga", 0.3342, 0.5017, 0.5363], ["Ga", 0.4985, 0.8329, 0.5356], ["Ga", 0.4993, 0.3342, 0.536], ["Ga", 0.6648, 0.6674, 0.535], ["Ga", 0.8326, 0.0004, 0.5348], ["Ga", 0.6661, 0.1666, 0.5353], ["Ga", 0.8324, 0.4984, 0.5351], ["Ga", 0.0012, 0.8356, 0.535], ["Ga", 0.0001, 0.3323, 0.5346], ["N", 0.0, 0.5, 0.5218], ["N", 0.1667, 0.8333, 0.5218], ["N", 0.0, 0.0, 0.5218], ["N", 0.1667, 0.3333, 0.5218], ["N", 0.3333, 0.6667, 0.5218], ["N", 0.3333, 0.1667, 0.5218], ["N", 0.5, 0.5, 0.5218], ["N", 0.6667, 0.8333, 0.5218], ["N", 0.5, 0.0, 0.5218], ["N", 0.6667, 0.3333, 0.5218], ["N", 0.8333, 0.6667, 0.5218], ["N", 0.8333, 0.1667, 0.5218], ["Ga", 0.0, 0.5, 0.4807], ["Ga", 0.1667, 0.8333, 0.4807], ["Ga", 0.0, 0.0, 0.4807], ["Ga", 0.1667, 0.3333, 0.4807], ["Ga", 0.3333, 0.6667, 0.4807], ["Ga", 0.3333, 0.1667, 0.4807], ["Ga", 0.5, 0.5, 0.4807], ["Ga", 0.6667, 0.8333, 0.4807], ["Ga", 0.5, 0.0, 0.4807], ["Ga", 0.6667, 0.3333, 0.4807], ["Ga", 0.8333, 0.6667, 0.4807], ["Ga", 0.8333, 0.1667, 0.4807], ["N", 0.1667, 0.6667, 0.4672], ["N", 0.3333, 1.0, 0.4672], ["N", 0.1667, 0.1667, 0.4672], ["N", 0.3333, 0.5, 0.4672], ["N", 0.5, 0.8333, 0.4672], ["N", 0.5, 0.3333, 0.4672], ["N", 0.6667, 0.6667, 0.4672], ["N", 0.8333, 1.0, 0.4672], ["N", 0.6667, 0.1667, 0.4672], ["N", 0.8333, 0.5, 0.4672], ["N", 0.0, 0.8333, 0.4672], ["N", 1.0, 0.3333, 0.4672], ["Ga", 0.1667, 0.6667, 0.4261], ["Ga", 0.3333, 1.0, 0.4261], ["Ga", 0.1667, 0.1667, 0.4261], ["Ga", 0.3333, 0.5, 0.4261], ["Ga", 0.5, 0.8333, 0.4261], ["Ga", 0.5, 0.3333, 0.4261], ["Ga", 0.6667, 0.6667, 0.4261], ["Ga", 0.8333, 1.0, 0.4261], ["Ga", 0.6667, 0.1667, 0.4261], ["Ga", 0.8333, 0.5, 0.4261], ["Ga", 0.0, 0.8333, 0.4261], ["Ga", 1.0, 0.3333, 0.4261], ["N", 0.0, 0.5, 0.4126], ["N", 0.1667, 0.8333, 0.4126], ["N", 0.0, 0.0, 0.4126], ["N", 0.1667, 0.3333, 0.4126], ["N", 0.3333, 0.6667, 0.4126], ["N", 0.3333, 0.1667, 0.4126], ["N", 0.5, 0.5, 0.4126], ["N", 0.6667, 0.8333, 0.4126], ["N", 0.5, 0.0, 0.4126], ["N", 0.6667, 0.3333, 0.4126], ["N", 0.8333, 0.6667, 0.4126], ["N", 0.8333, 0.1667, 0.4126], ["Ga", 0.0, 0.5, 0.3715], ["Ga", 0.1667, 0.8333, 0.3715], ["Ga", 0.0, 0.0, 0.3715], ["Ga", 0.1667, 0.3333, 0.3715], ["Ga", 0.3333, 0.6667, 0.3715], ["Ga", 0.3333, 0.1667, 0.3715], ["Ga", 0.5, 0.5, 0.3715], ["Ga", 0.6667, 0.8333, 0.3715], ["Ga", 0.5, 0.0, 0.3715], ["Ga", 0.6667, 0.3333, 0.3715], ["Ga", 0.8333, 0.6667, 0.3715], ["Ga", 0.8333, 0.1667, 0.3715], ["N", 0.1667, 0.6667, 0.358], ["N", 0.3333, 1.0, 0.358], ["N", 0.1667, 0.1667, 0.358], ["N", 0.3333, 0.5, 0.358], ["N", 0.5, 0.8333, 0.358], ["N", 0.5, 0.3333, 0.358], ["N", 0.6667, 0.6667, 0.358], ["N", 0.8333, 1.0, 0.358], ["N", 0.6667, 0.1667, 0.358], ["N", 0.8333, 0.5, 0.358], ["N", 0.0, 0.8333, 0.358], ["N", 1.0, 0.3333, 0.358], ["H", 0.3333, 1.0, 0.3366], ["H", 0.1667, 0.1667, 0.3366], ["H", 0.3333, 0.5, 0.3366], ["H", 0.5, 0.8333, 0.3366], ["H", 0.6667, 0.6667, 0.3366], ["H", 0.6667, 0.1667, 0.3366], ["H", 0.8333, 0.5, 0.3366], ["H", 0.0, 0.8333, 0.3366], ["H", 1.0, 0.3333, 0.3366], ["Ga", 0.004, 0.5024, 0.0007], ["Ga", 0.1696, 0.8293, 0.9996], ["Ga", 0.002, 0.9979, 0.9978], ["Ga", 0.1731, 0.3298, 0.0013], ["Ga", 0.3507, 0.6687, 0.9982], ["Ga", 0.334, 0.1619, 0.0026], ["Ga", 0.5071, 0.4958, 0.0005], ["Ga", 0.674, 0.8407, 0.0033], ["Ga", 0.5048, 0.0023, 0.0019], ["Ga", 0.6668, 0.3317, 0.0016], ["Ga", 0.8308, 0.6656, 0.9977], ["Ga", 0.8395, 0.1716, 0.9977], ["N", 0.1779, 0.6667, 0.012], ["N", 0.3322, 0.9957, 0.0145], ["N", 0.1666, 0.1589, 0.0147], ["N", 0.341, 0.4995, 0.013], ["N", 0.5042, 0.8357, 0.0145], ["N", 0.4982, 0.3253, 0.0151], ["N", 0.6705, 0.6695, 0.0138], ["N", 0.8442, 0.0085, 0.0134], ["N", 0.6729, 0.1651, 0.0144], ["N", 0.8359, 0.5035, 0.0132], ["N", 0.0008, 0.829, 0.0116], ["N", 0.0077, 0.3371, 0.0129], ["Ga", 0.169, 0.667, 0.0538], ["Ga", 0.3329, 0.9994, 0.0551], ["Ga", 0.166, 0.1649, 0.055], ["Ga", 0.3346, 0.5005, 0.0542], ["Ga", 0.4998, 0.8334, 0.055], ["Ga", 0.4996, 0.3321, 0.0554], ["Ga", 0.6677, 0.6669, 0.0546], ["Ga", 0.8362, 0.0029, 0.0543], ["Ga", 0.6681, 0.1661, 0.0547], ["Ga", 0.8337, 0.5014, 0.0543], ["Ga", 0.9996, 0.8328, 0.0535], ["Ga", 0.0004, 0.3333, 0.0541], ["N", 0.0, 0.5, 0.0681], ["N", 0.1667, 0.8333, 0.0681], ["N", 0.0, 0.0, 0.0681], ["N", 0.1667, 0.3333, 0.0681], ["N", 0.3333, 0.6667, 0.0681], ["N", 0.3333, 0.1667, 0.0681], ["N", 0.5, 0.5, 0.0681], ["N", 0.6667, 0.8333, 0.0681], ["N", 0.5, 0.0, 0.0681], ["N", 0.6667, 0.3333, 0.0681], ["N", 0.8333, 0.6667, 0.0681], ["N", 0.8333, 0.1667, 0.0681], ["Ga", 0.0, 0.5, 0.1092], ["Ga", 0.1667, 0.8333, 0.1092], ["Ga", 0.0, 0.0, 0.1092], ["Ga", 0.1667, 0.3333, 0.1092], ["Ga", 0.3333, 0.6667, 0.1092], ["Ga", 0.3333, 0.1667, 0.1092], ["Ga", 0.5, 0.5, 0.1092], ["Ga", 0.6667, 0.8333, 0.1092], ["Ga", 0.5, 0.0, 0.1092], ["Ga", 0.6667, 0.3333, 0.1092], ["Ga", 0.8333, 0.6667, 0.1092], ["Ga", 0.8333, 0.1667, 0.1092], ["N", 0.1667, 0.6667, 0.1227], ["N", 0.3333, 1.0, 0.1227], ["N", 0.1667, 0.1667, 0.1227], ["N", 0.3333, 0.5, 0.1227], ["N", 0.5, 0.8333, 0.1227], ["N", 0.5, 0.3333, 0.1227], ["N", 0.6667, 0.6667, 0.1227], ["N", 0.8333, 1.0, 0.1227], ["N", 0.6667, 0.1667, 0.1227], ["N", 0.8333, 0.5, 0.1227], ["N", 0.0, 0.8333, 0.1227], ["N", 1.0, 0.3333, 0.1227], ["Ga", 0.1667, 0.6667, 0.1638], ["Ga", 0.3333, 1.0, 0.1638], ["Ga", 0.1667, 0.1667, 0.1638], ["Ga", 0.3333, 0.5, 0.1638], ["Ga", 0.5, 0.8333, 0.1638], ["Ga", 0.5, 0.3333, 0.1638], ["Ga", 0.6667, 0.6667, 0.1638], ["Ga", 0.8333, 1.0, 0.1638], ["Ga", 0.6667, 0.1667, 0.1638], ["Ga", 0.8333, 0.5, 0.1638], ["Ga", 0.0, 0.8333, 0.1638], ["Ga", 1.0, 0.3333, 0.1638], ["N", 0.0, 0.5, 0.1773], ["N", 0.1667, 0.8333, 0.1773], ["N", 0.0, 0.0, 0.1773], ["N", 0.1667, 0.3333, 0.1773], ["N", 0.3333, 0.6667, 0.1773], ["N", 0.3333, 0.1667, 0.1773], ["N", 0.5, 0.5, 0.1773], ["N", 0.6667, 0.8333, 0.1773], ["N", 0.5, 0.0, 0.1773], ["N", 0.6667, 0.3333, 0.1773], ["N", 0.8333, 0.6667, 0.1773], ["N", 0.8333, 0.1667, 0.1773], ["Ga", 0.0, 0.5, 0.2184], ["Ga", 0.1667, 0.8333, 0.2184], ["Ga", 0.0, 0.0, 0.2184], ["Ga", 0.1667, 0.3333, 0.2184], ["Ga", 0.3333, 0.6667, 0.2184], ["Ga", 0.3333, 0.1667, 0.2184], ["Ga", 0.5, 0.5, 0.2184], ["Ga", 0.6667, 0.8333, 0.2184], ["Ga", 0.5, 0.0, 0.2184], ["Ga", 0.6667, 0.3333, 0.2184], ["Ga", 0.8333, 0.6667, 0.2184], ["Ga", 0.8333, 0.1667, 0.2184], ["N", 0.1667, 0.6667, 0.2319], ["N", 0.3333, 1.0, 0.2319], ["N", 0.1667, 0.1667, 0.2319], ["N", 0.3333, 0.5, 0.2319], ["N", 0.5, 0.8333, 0.2319], ["N", 0.5, 0.3333, 0.2319], ["N", 0.6667, 0.6667, 0.2319], ["N", 0.8333, 1.0, 0.2319], ["N", 0.6667, 0.1667, 0.2319], ["N", 0.8333, 0.5, 0.2319], ["N", 0.0, 0.8333, 0.2319], ["N", 1.0, 0.3333, 0.2319], ["H", 0.3333, 1.0, 0.2533], ["H", 0.1667, 0.1667, 0.2533], ["H", 0.3333, 0.5, 0.2533], ["H", 0.5, 0.8333, 0.2533], ["H", 0.6667, 0.6667, 0.2533], ["H", 0.6667, 0.1667, 0.2533], ["H", 0.8333, 0.5, 0.2533], ["H", 0.0, 0.8333, 0.2533], ["H", 1.0, 0.3333, 0.2533], ["O", 0.0098, 0.1533, 0.8136], ["N", 0.0786, 0.9484, 0.8953], ["O", 0.289, 0.0204, 0.8589], ["O", 0.3214, 0.5487, 0.7182], ["O", 0.7094, 0.2124, 0.9088], ["N", 0.5798, 0.7946, 0.8014], ["Ta", 0.9485, 0.2853, 0.8073], ["Si", 0.9723, 0.4338, 0.6571], ["O", 0.2582, 0.6942, 0.8031], ["O", 0.4633, 0.031, 0.8177], ["O", 0.6921, 0.4326, 0.8579], ["O", 0.6253, 0.3023, 0.6287], ["O", 0.4132, 0.8824, 0.8674], ["O", 0.85, 0.7032, 0.8609], ["Ta", 0.8886, 0.3705, 0.7382], ["O", 0.0365, 0.9348, 0.8318], ["Ta", 0.4153, 0.0909, 0.6507], ["Ta", 0.648, 0.8712, 0.764], ["O", 0.2878, 0.9397, 0.6711], ["N", 0.0524, 0.4458, 0.8267], ["O", 0.5448, 0.2141, 0.6777], ["O", 0.0676, 0.4997, 0.7214], ["O", 0.5652, 0.1532, 0.8646], ["Si", 0.7391, 0.5764, 0.841], ["Ta", 0.0784, 0.62, 0.9269], ["O", 0.8408, 0.9668, 0.7689], ["O", 0.4728, 0.0005, 0.9643], ["Ta", 0.0469, 0.819, 0.8607], ["Si", 0.4355, 0.0213, 0.8508], ["O", 0.3245, 0.6054, 0.8432], ["O", 0.577, 0.693, 0.7471], ["O", 0.9113, 0.7861, 0.7634], ["O", 0.1937, 0.3204, 0.626], ["Ta", 0.16, 0.2699, 0.6625], ["O", 0.8187, 0.1562, 0.6268], ["O", 0.8229, 0.684, 0.9564], ["Ta", 0.2197, 0.7477, 0.6558], ["O", 0.2591, 0.7076, 0.9105], ["O", 0.3256, 0.3709, 0.682], ["Si", 0.8136, 0.072, 0.7082], ["O", 0.4193, 0.6786, 0.9613], ["O", 0.1935, 0.8378, 0.9594], ["N", 0.7191, 0.4471, 0.9205], ["O", 0.5438, 0.6179, 0.6835], ["O", 0.5973, 0.5859, 0.8359], ["O", 0.2684, 0.7218, 0.748], ["O", 0.6466, 0.5203, 0.7706], ["Si", 0.1126, 0.1004, 0.8248], ["O", 0.2247, 0.8945, 0.7801], ["O", 0.0306, 0.6253, 0.7761], ["O", 0.6904, 0.3023, 0.9657], ["O", 0.2158, 0.3015, 0.9659], ["Ta", 0.8165, 0.3244, 0.9381], ["O", 0.4116, 0.5056, 0.7846], ["Si", 0.4213, 0.5022, 0.7034], ["O", 0.4779, 0.0007, 0.6276], ["Ta", 0.2418, 0.1321, 0.8843], ["Ta", 0.6257, 0.3127, 0.8892], ["O", 0.5473, 0.5484, 0.6293], ["O", 0.3235, 0.1559, 0.6281], ["O", 0.6594, 0.8758, 0.6269], ["Ta", 0.978, 0.9634, 0.7421], ["O", 0.7237, 0.2889, 0.7635], ["O", 0.9355, 0.9958, 0.6276], ["O", 0.3566, 0.9754, 0.9158], ["Ta", 0.5895, 0.1418, 0.7867], ["O", 0.0457, 0.5964, 0.6666], ["O", 0.4367, 0.2593, 0.8938], ["O", 0.1694, 0.0555, 0.7505], ["O", 0.5875, 0.6061, 0.9254], ["N", 0.0322, 0.0081, 0.9573], ["N", 0.8271, 0.0138, 0.6745], ["O", 0.8168, 0.3603, 0.6693], ["O", 0.6952, 0.8734, 0.9656], ["O", 0.1997, 0.2036, 0.917], ["O", 0.9983, 0.5283, 0.9621], ["O", 0.9643, 0.1103, 0.7228], ["Si", 0.3894, 0.858, 0.9006], ["O", 0.6856, 0.9458, 0.7239], ["Si", 0.635, 0.6021, 0.6581], ["O", 0.9777, 0.3318, 0.7686], ["O", 0.7893, 0.8555, 0.9167], ["Si", 0.2297, 0.6245, 0.7201], ["Si", 0.336, 0.9834, 0.9497], ["O", 0.4347, 0.1563, 0.7712], ["Ta", 0.8463, 0.6035, 0.7719], ["N", 0.125, 0.7106, 0.8512], ["Si", 0.1819, 0.6127, 0.8332], ["Si", 0.6761, 0.5425, 0.9413], ["Ta", 0.4674, 0.6236, 0.8174], ["Si", 0.1819, 0.1621, 0.9495], ["O", 0.8183, 0.5804, 0.8123], ["O", 0.5672, 0.9914, 0.7671], ["O", 0.983, 0.4471, 0.9113], ["Ta", 0.5783, 0.7648, 0.9376], ["O", 0.979, 0.4398, 0.6239], ["O", 0.1828, 0.1938, 0.8536], ["O", 0.3111, 0.1195, 0.9592], ["O", 0.8118, 0.2183, 0.7125], ["O", 0.3034, 0.6838, 0.6303], ["O", 0.8414, 0.5136, 0.7364], ["O", 0.5287, 0.865, 0.9129], ["Si", 0.2695, 0.0572, 0.7764], ["Ta", 0.9466, 0.8621, 0.9278], ["O", 0.1155, 0.0861, 0.6696], ["O", 0.6711, 0.4863, 0.6698], ["Si", 0.196, 0.7362, 0.7766], ["O", 0.2784, 0.7214, 0.6924], ["N", 0.9404, 0.86, 0.708], ["Ta", 0.9319, 0.9112, 0.6719], ["O", 0.4659, 0.4396, 0.7297], ["O", 0.9866, 0.7071, 0.9138], ["O", 0.7521, 0.2034, 0.8123], ["O", 0.1333, 0.8091, 0.6278], ["O", 0.582, 0.4691, 0.9687], ["Si", 0.7971, 0.0114, 0.6387], ["O", 0.7904, 0.7402, 0.654], ["Si", 0.5197, 0.5335, 0.7583], ["O", 0.8723, 0.2163, 0.9599], ["O", 0.0465, 0.3483, 0.6702], ["O", 0.2334, 0.1284, 0.8025], ["Si", 0.6709, 0.3473, 0.6613]]}, "definitions": "The barrier for holes is the channel's valence edge less the insulator's, and that for electrons is the insulator's conduction edge less the channel's. By our own rule, the glass's valence edge passes over one filled level for every 20 anions, which in oxides usually puts it 0.2 to 0.7 eV under the highest, and with nitrogen can put it further. Its conduction edge passes over up to as many empty levels that are spread over fewer than ten atoms.", "run_times": ["r²SCAN and HSE06 on the channel's crystal (4 atoms): 11 s on 16 vCPUs (Intel Xeon).", "melt, quench and vibrations of the glass with PET-MAD, 6 runs (107 atoms): 2,102 to 2,209 s each on 4 vCPUs (AMD EPYC).", "r²SCAN relaxation of the glass in the DFT code, 6 runs (107 atoms): 176 to 230 s each on 16 vCPUs (AMD EPYC, Intel Xeon).", "levels of the glass in the DFT code, once with HSE06 and twice with dielectric-dependent PBE0, 6 runs (107 atoms): 232 to 495 s each on 16 vCPUs (AMD EPYC, Intel Xeon).", "melt and quench of the insulator on the channel with PET-MAD, 10 runs (290 atoms): 1,155 to 1,581 s each on 16 vCPUs (AMD EPYC).", "r²SCAN relaxation of the stack in the DFT code, 10 runs (380 atoms): 465 to 951 s each on 16 vCPUs (AMD EPYC, Intel Xeon)."]}